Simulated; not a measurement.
{"formula": "W3MoSe4S4", "space_group": "P-6m2", "property": "surface energy and band edges", "of": {"face": "(0 0 0 1)", "terminations": ["S, with W at 1.54 Å, S at 3.08 Å, Se at 6.27 Å and Mo at 7.95 Å beneath it as cut", "Se, with W at 1.69 Å beneath it as cut"]}, "method": {"name": "r²SCAN+rVV10 on a slab, with HSE06 for the band edges that are marked so", "program": "dft", "known_error": "In our tests on ten faces, ionisation energies were on average 0.4 eV off in HSE06 and 0.8 in r²SCAN, and up to 1.1 and 1.7 too low (MgO), and seven faces' affinities 0.3 and 0.4 eV off on average, and up to 0.9 and 1.2; the surface energy is untested."}, "notes": ["Layers, chains or molecules can stay where they began, with forces under the limit, so the outer atoms' moves are unsure.", "The cut breaks no bond between nearest neighbours.", "The slab's two sides differ, so its energy and stress are their means, and any pair of numbers is in the order of the terminations.", "The slab is bare and stoichiometric. A learned potential (PET-OMat) chose its cut, and r²SCAN+rVV10 relaxed it from the crystal's own positions, with its middle held. A reconstruction may have been missed.", "The remaining notes are on the crystal's structure and ground state.", "With spin–orbit coupling a gap in r²SCAN+rVV10 is usually too narrow, so it needn't be nearer the real one than the gap without."], "caution": "Some of these results are doubtful; see the notes after them.", "values": {"mean_surface_energy_J_per_m2": 0.2, "cleavage_energy_meV_per_A2": 24.9, "ionisation_energy_eV": [5.23, 5.17], "electron_affinity_eV": [4.36, 4.3], "ionisation_energy_hse06_eV": [5.39, 5.35], "electron_affinity_hse06_eV": [4.18, 4.14], "mean_tensile_surface_stress_averaged_over_directions_N_per_m": 0.0, "outer_atoms_move_out_from_slab_middle_A": [{"S": 0.0}, {"Se": 0.0}]}, "structure": {"cell": {"a": 3.232, "c": 25.639}, "sites": [["W", "1a", 0, 0, 0], ["W", "2h", "1/3", "2/3", 0.2501], ["Mo", "1b", 0, 0, 0.5], ["Se", "2h", "1/3", "2/3", 0.0659], ["Se", "2h", "1/3", "2/3", 0.4344], ["S", "2g", 0, 0, 0.19], ["S", "2g", 0, 0, 0.3103]], "relaxed_in": "r²SCAN+rVV10", "starting_structure": "a calculated one from the Alexandria database", "slab": {"atoms": 24, "thickness_A": 51.3, "surface_cell": {"a": 3.23, "b": 3.23, "gamma": 120.0}}}, "ground_state": {"method": "r²SCAN+rVV10", "program": "dft", "energy_above_hull_meV_per_atom": 14, "magnetic_order": "none"}, "notes_on_the_results": {"notes": ["Those differ slightly, which adds to the error of any difference between the runs, and can by itself fail a check.", "The values leave out spin–orbit coupling, which takes the crystal's gap from 0.87 to 0.74 eV, and can move both band edges.", "Another cut of this face gives 0.2 J/m², as the mean of its two sides.", "The remaining notes are on the crystal's structure and ground state.", "The crystal's relaxation began in space group P3m1 with 12 atoms in the primitive cell, and ended within 0.03 Å of the higher symmetry of space group P-6m2.", "At its size, the gap in r²SCAN+rVV10 is typically 20 to 40% too narrow, by our tests, and can be under half the real one."]}, "run_times": {"this_property": ["The learned potential PET-OMat, first guess at the structure, which DFT may not use (12 atoms): 11 s on 4 vCPUs (AMD EPYC).", "The learned potential PET-OMat, screening and relaxations of candidate slabs, 2 runs: 2.7 min (at most 200 atoms, 1 face) and 7.5 min (at most 128 atoms, 14 faces) on 16 vCPUs (AMD EPYC).", "r²SCAN+rVV10 single point, 4 runs (24 atoms, 81 k-points, cell with vacuum): 12 to 15 s each on 16 vCPUs (AMD EPYC), summing to 52 s.", "r²SCAN+rVV10 single point, 5 runs (12 atoms): from 8 s (25 k-points, cell with vacuum) to 17 s (162 k-points) on 4 vCPUs (AMD EPYC), summing to 55 s.", "r²SCAN+rVV10 relaxation in a fixed cell, 4 runs (49 k-points, cell with vacuum): from 8 s (12 atoms, 3 steps) to 15 s (24 atoms, 2 steps) on 16 vCPUs (AMD EPYC), summing to 45 s.", "r²SCAN+rVV10 single point with band energies, 2 runs (24 atoms, 81 k-points, bands at 19 k-points, cell with vacuum): 20 to 21 s each on 16 vCPUs (AMD EPYC).", "r²SCAN+rVV10 single point with band energies (12 atoms, 162 k-points, bands at 1 k-point): 15 s on 4 vCPUs (AMD EPYC).", "HSE06 single point with band energies (12 atoms, 162 k-points, bands at 1 k-point): 96 s on 16 vCPUs (AMD EPYC).", "HSE06 single point (12 atoms, 162 k-points): 1.8 min on 16 vCPUs (AMD EPYC).", "HSE06 single point, 2 runs (12 atoms, 25 k-points, cell with vacuum): 18 to 20 s each on 16 vCPUs (AMD EPYC).", "Together these used 4.5 vCPU-hours.", "These runs were for 2 cuts of its faces together."]}}